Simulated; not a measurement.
{"formula": "Ba2Au", "space_group": "Fm-3m", "property": "Bader charges", "method": {"name": "r²SCAN, with Bader's analysis of the density", "program": "our DFT code", "known_error": "In our tests on over 100 crystals, our DFT code's and VASP's mean charges of an element differed by 0.01 e in the median, and by about 0.3 e at most, in perchlorates, where our DFT code's match a calculation with all the electrons."}, "notes": ["A Bader charge is not an oxidation state: in a salt it's usually smaller, and in an alloy it also counts how the atoms share the space.", "Our own script averages the atoms' charges, and gives any maximum of the density on a bond between two like atoms of a non-metal or metalloid to those atoms.", "Electrons between the atoms, as in an electride, count as an atom's unless the density has a maximum there.", "The values leave out spin–orbit coupling."], "structure": {"cell": {"a": 7.931}, "sites": [["Ba", "8c", 0.25, 0.25, 0.25], ["Au", "4a", 0, 0, 0]], "relaxed_in": "r²SCAN", "starting_structure": "a calculated one from the Open Quantum Materials Database"}, "values": {"mean_charges_e": {"Ba": 1.0, "Au": -1.99}, "mean_basin_volumes_Å3": {"Ba": 36.0, "Au": 52.7}}, "ground_state": {"method": "r²SCAN", "program": "our DFT code", "energy_above_hull_meV_per_atom": 38, "magnetic_order": "none"}, "notes_on_the_results": {"notes": ["The remaining notes are on the crystal's structure and ground state.", "The crystal lies 38 meV per atom above another structure of this formula, one from Alexandria in space group Fd-3m."]}, "run_times": {"this_property": ["Our DFT code, r²SCAN single point with Bader charges (3 atoms, 12×12×12 k-mesh): 15 s on 4 vCPUs (Intel Xeon)."]}}